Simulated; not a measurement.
{"formula": "La3Zn2In3", "space_group": "Cmcm", "property": "plasma frequency and Fermi velocity", "method": {"name": "r²SCAN", "program": "The DFT code and BoltzTraP2 26.3.1", "known_error": "In our tests on 28 metals, its plasma frequencies missed the measured ones by 13% in the median and were mostly too high, most of all in the magnets Fe and FeSn, at 1.7 and 2.6 times the measured."}, "notes": ["BoltzTraP2 interpolated the bands from 1571 irreducible k-points. The sums over the Fermi surface are at 300 K, without spin–orbit coupling. The plasma frequency is Drude's, unscreened. All electrons are taken to have one mean free path λ, which isn't calculated. Correlations that make electrons heavier are left out."], "values": {"plasma_frequency_eV": 1.63, "rms_fermi_velocity_1e5_m_per_s": 2.74, "resistivity_times_mean_free_path_1e-16_ohm_m2": 55.1, "lowest_plasma_frequency_eV": 1.47, "highest_plasma_frequency_eV": 1.76, "resistivity_times_mean_free_path_along_best_axis_1e-16_ohm_m2": 46.9, "resistivity_times_mean_free_path_along_worst_axis_1e-16_ohm_m2": 63.2}, "structure": {"cell": {"a": 4.81, "b": 11.346, "c": 15.921}, "sites": [["La", "4c", 0, 0.1296, 0.25], ["La", "8f", 0, 0.4009, 0.1064], ["Zn", "8f", 0, 0.2972, 0.6003], ["In", "4c", 0, 0.8334, 0.25], ["In", "8f", 0, 0.1178, 0.0385]], "relaxed_in": "r²SCAN", "starting_structure": "a calculated one from the Alexandria database"}, "ground_state": {"method": "r²SCAN", "program": "dft", "energy_above_hull_meV_per_atom": 32, "magnetic_order": "none"}, "notes_on_the_results": {"notes": ["The plasma frequency is 1.76 eV along b, 1.65 along a and 1.47 along c, with a root mean square of 1.63. On their own k-mesh, these sums have 0.37 states per eV and atom at the Fermi level.", "The resistivity times λ is 46.9 × 10⁻¹⁶ Ω m² along b, 58.0 along a and 63.2 along c, with a harmonic mean of 55.1."]}, "run_times": {"this_property": ["r²SCAN single point with band energies, 9 runs (16 atoms, 120 k-points): from 16 s (bands at 42 k-points) to 3.0 min (bands at 1,571 k-points) on 16 vCPUs (AMD EPYC), summing to 10 min.", "BoltzTraP2, band interpolation and Boltzmann transport, 5 runs (16 atoms, 10 bands): from 2 s (238 irreducible k-points) to 17 s (1,571 irreducible k-points) on 4 vCPUs (AMD EPYC), summing to 29 s.", "Together these used 2.8 vCPU-hours."]}}